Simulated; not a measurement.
{"reaction": "SiHMe3 + NH3 → SiHMe2(NH2) + CH4", "what": "Exchange of Me in trimethylsilane with NH3, in the gas", "ligands": {"Me": "methyl", "NH2": "amido"}, "about": "Each species is calculated as one uncharged molecule in vacuum, in its lowest form found, whatever its form in a real solid, liquid or vapour. Molecules are chosen to fill series, and some have never been made.", "series": ["Exchange of X in SiHX3 with NH3, in the gas", "Exchange of Me in SiMe3Z with NH3, in the gas", "Exchange of Me in SiHMe3 with a co-reactant, in the gas"], "method": {"program": "The DFT code, in Gaussian basis sets, with all electrons and scalar relativity (X2C).", "structures": "Shapes, conformers and spins were searched with the learned potential OrbMol-v2. The lowest few of each spin were then relaxed in PBE0-D3(BJ), which also gave the harmonic vibrations. That used x2c-TZVPPall on C and H, and the energies' basis on other atoms.", "energies": "Single points on those structures, each with a search for lower electronic states, in x2c-TZVPPall (quadruple zeta from K on) with added diffuse functions, and with no counterpoise correction. Open shells are unrestricted, and so is a singlet where that lowers it. Each species has the spin that is lowest in ωB97M-V, which is the main method. ωB97M(2) is a double hybrid.", "CCSD(T)": "On restricted Hartree–Fock orbitals, in x2c-TZVPPall, plus MP2's change on going to x2c-QZVPPall with added diffuse functions. Hf to Hg instead have cc-pwCVTZ-PP and cc-pwCVQZ-PP, with core potentials. The valence is correlated, with any shells just under it, and the rest is frozen. It isn't extrapolated to a complete basis.", "thermal_terms": "An ideal gas at 1 bar, of rigid rotors with PBE0-D3(BJ)'s unscaled harmonic vibrations. The entropy of modes under about 100 cm⁻¹ is damped by Grimme's formula. Only one conformer counts, so entropies and free energies of floppy molecules are rough. All the methods share these terms, and the spin–orbit shift.", "charges_and_bond_orders": "Intrinsic charges and spin populations come from the DFT code's own form of intrinsic atomic orbitals, and bond orders are Wiberg–Mayer indices in similar orbitals.", "spin_orbit_coupling": "Only degenerate radicals' first-order lowering is counted, from their PBE0 orbitals, or for a free atom from the DFT code's built-in PBE atom."}, "check_against_measurements": "On 30 measured exchange enthalpies (nearly all the mean, per ligand, of replacing all of a centre's halides, methyls or hydrides with HF or water), ωB97M-V is off by a mean of 5 kJ/mol (11%), and passes the marks that were set beforehand. Its changes between like molecules are 19% off, and 58 of the 58 clear ones have the right sign. The other methods' mean errors are PBE0-D3(BJ) 15% on 32, r²SCAN-D4 10% on 32, ωB97M(2) 9.7%, CCSD(T) 7.6%. Cases that the two ωB97M functionals were probably fitted to don't count for those.", "check_of_the_search": "Of 139 random reactions that were searched again, with 2.5 times the effort and other random starts, 0 of 263 species and 2 of 32 saddles came out over 4 kJ/mol lower. The largest fall in a barrier was 41 kJ/mol (13%). The reaction enthalpies moved by a mean of 0.1 kJ/mol (0.04%). That leaves out 1 whose repeat hadn't ended.", "products_less_reactants": {"enthalpy_at_298_K_kJ_per_mol": {"ωB97M-V": -55.4, "PBE0-D3(BJ)": -51.3, "r²SCAN-D4": -56.3, "ωB97M(2)": -56.0, "CCSD(T)": -56.4}, "agreement": "The 5 values agree on its sign. They span 5 kJ/mol, or 9% of ωB97M-V's.", "its_parts_kJ_per_mol": {"ωB97M-V electronic energy": -54.3, "spin–orbit shift": 0.0, "PBE0-D3(BJ) zero-point energy": -0.9, "heating to 298 K": -0.1}, "PBE0-D3(BJ)_entropy_at_298_K_J_per_mol_K": 1, "ωB97M-V_Gibbs_energy_at_1_bar_kJ_per_mol": {"298 K": -56, "500 K": -56, "700 K": -56}, "D3(BJ)_dispersion's_part_of_PBE0's_value_kJ_per_mol": 1.1}, "barrier": {"path": "One step, in the reactant's spin, in which one molecule of the co-reactant binds to the centre, and passes a hydrogen to the leaving ligand's donor atom. No other mechanism was searched, and one may be faster. Any complex of the two reactants isn't calculated here. Where a Lewis acid meets a base such as NH3 or H2O, the barrier from their complex can be higher by 100 kJ/mol or more.", "search": "It's the lowest found in 16 tries with the learned potential OrbMol-v2, refined in PBE0-D3(BJ). Only the potential's own saddle, which lies close by, was followed downhill to both sides.", "check_against_measurements": "This kind of step is unchecked, as the check had no such case. A check on 9 measured activation energies (of β-hydride elimination from alkyls of B, Al and Ga, and of the decay of SiH4, Si2H6 and GeH4) missed its marks, as only 5 gave a saddle in PBE0. With ωB97M-V added for such saddles, 9 of the same cases give one, and ωB97M-V is off by a mean of 10 kJ/mol (6.3%), and most on Si2H6, whose saddle lies under its products. Its changes between like molecules are 83% off, and too few are clear for a verdict.", "from_the_separate_reactants_to_the_saddle_without_tunnelling": {"enthalpy_at_298_K_kJ_per_mol": {"ωB97M-V": 208.2, "PBE0-D3(BJ)": 197.0, "r²SCAN-D4": 196.0, "ωB97M(2)": 214.5, "CCSD(T)": 214.3}, "agreement": "The 5 values agree on its sign. They span 18 kJ/mol, or 9% of ωB97M-V's.", "its_parts_kJ_per_mol": {"ωB97M-V electronic energy": 215.9, "spin–orbit shift": 0.0, "PBE0-D3(BJ) zero-point energy": -4.2, "heating to 298 K": -3.5}, "PBE0-D3(BJ)_entropy_at_298_K_J_per_mol_K": -135, "ωB97M-V_Gibbs_energy_at_1_bar_kJ_per_mol": {"298 K": 248, "500 K": 278, "700 K": 307}, "D3(BJ)_dispersion's_part_of_PBE0's_value_kJ_per_mol": -10.7}, "saddle_in_PBE0-D3(BJ)": {"imaginary_wavenumber_cm⁻¹": 982, "breaking": [{"bond": "N–H", "length_Å": 1.141, "order": 0.58}, {"bond": "Si–C", "length_Å": 2.433, "order": 0.28}], "forming": [{"bond": "C–H", "length_Å": 1.591, "order": 0.25}, {"bond": "Si–N", "length_Å": 1.89, "order": 0.59}], "moving_hydrogen's_intrinsic_charge_e": 0.31, "centre's_intrinsic_charge_e": 1.1, "atoms_Å": "Si 0.000 0.000 0.000; H -1.039 0.334 1.065; C 0.521 -1.692 0.605; H 0.517 -1.706 1.697; H 1.497 -2.000 0.235; H -0.209 -2.435 0.272; C 1.063 1.534 0.125; H 1.121 1.853 1.168; H 0.589 2.347 -0.433; H 2.066 1.399 -0.277; C 1.206 -0.507 -2.052; H 1.395 0.256 -2.819; H 2.126 -0.578 -1.467; H 1.104 -1.471 -2.569; N -1.298 0.011 -1.374; H -0.360 -0.238 -1.975; H -2.011 -0.705 -1.301; H -1.736 0.909 -1.547"}}, "rates": {"method": "Transition-state theory for this one path, with no tunnelling or recrossing, for a free precursor molecule in 100 Pa of the co-reactant. It's capped where the step or its reverse would outrun the collisions of hard spheres 5 Å across. Where the two bind by over about 90 kJ/mol, most of the precursor can be held as their complex, and reacts more slowly than this. It's the forward rate alone, in the high-pressure limit, so a small molecule at a reactor's pressure can be far slower, and a surface far faster. The rates aren't checked against measurements, and an error of 10 kJ/mol changes one 8-fold at 300 °C. The methods share their entropies, whose error can be tenfold too, and isn't in the spread.", "200 °C": {"log10_of_the_rate_per_s": {"ωB97M-V": -20.2, "PBE0-D3(BJ)": -19.0, "r²SCAN-D4": -18.9, "ωB97M(2)": -20.9, "CCSD(T)": -20.9}, "spread_across_methods_in_powers_of_ten": 2.0, "in_ωB97M-V": {"set_by": "the saddle", "ΔH_kJ_per_mol": 209, "log10_of_the_prefactor_of_exp(−ΔH/RT)_per_s": 2.8}}, "300 °C": {"log10_of_the_rate_per_s": {"ωB97M-V": -16.2, "PBE0-D3(BJ)": -15.2, "r²SCAN-D4": -15.1, "ωB97M(2)": -16.8, "CCSD(T)": -16.8}, "spread_across_methods_in_powers_of_ten": 1.7, "in_ωB97M-V": {"set_by": "the saddle", "ΔH_kJ_per_mol": 210, "log10_of_the_prefactor_of_exp(−ΔH/RT)_per_s": 2.9}}, "400 °C": {"log10_of_the_rate_per_s": {"ωB97M-V": -13.4, "PBE0-D3(BJ)": -12.5, "r²SCAN-D4": -12.5, "ωB97M(2)": -13.9, "CCSD(T)": -13.9}, "spread_across_methods_in_powers_of_ten": 1.4, "in_ωB97M-V": {"set_by": "the saddle", "ΔH_kJ_per_mol": 211, "log10_of_the_prefactor_of_exp(−ΔH/RT)_per_s": 2.9}}}, "species": [{"species": "SiHMe3", "name": "trimethylsilane", "formula": "C3H10Si", "spin": "singlet", "starts_relaxed": {"by the learned potential": 16, "by DFT, until clearly higher": 1}, "in_PBE0-D3(BJ)": {"bonds_to_the_centre": [{"ligand": "H", "count": 1, "distances_Å": {"Si–H": 1.493}, "bond_order": 0.92, "relaxed_force_constant_N_per_m": 271, "ligand's_intrinsic_charge_e": -0.16}, {"ligand": "Me", "count": 3, "distances_Å": {"Si–C": 1.873}, "bond_order": 0.91, "relaxed_force_constant_N_per_m": 285, "ligand's_intrinsic_charge_e": -0.29}], "angles_degrees": {"C–Si–C": [110], "C–Si–H": [109]}, "centre's_charge_e": {"intrinsic": 1.03, "Bader": 2.81}, "dipole_moment_D": 0.59, "highest_filled_level_eV": -8.54, "orbital_gap_eV": 8.36, "zero_point_energy_kJ_per_mol": 311.5, "entropy_at_298_K_J_per_mol_K": 331, "strongest_harmonic_infrared_bands_[cm⁻¹,km/mol]": [[868, 61], [911, 317], [1273, 77], [2176, 158], [3130, 58]], "atoms_Å": "Si 0.000 0.000 0.000; H -1.474 -0.203 0.126; C 0.868 -1.176 1.171; H 0.572 -0.993 2.206; H 1.953 -1.056 1.107; H 0.632 -2.216 0.934; C 0.400 1.775 0.447; H 0.096 2.003 1.471; H -0.112 2.474 -0.218; H 1.474 1.962 0.366; C 0.504 -0.354 -1.769; H -0.006 0.313 -2.466; H 1.581 -0.216 -1.899; H 0.263 -1.381 -2.051"}}, {"species": "NH3", "name": "ammonia", "formula": "H3N", "smiles": "N", "spin": "singlet"}, {"species": "SiHMe2(NH2)", "name": "aminodimethylsilane", "formula": "C2H9NSi", "spin": "singlet", "starts_relaxed": {"by the learned potential": 24, "by DFT, until clearly higher": 2}, "in_PBE0-D3(BJ)": {"bonds_to_the_centre": [{"ligand": "H", "count": 1, "distances_Å": {"Si–H": 1.499}, "bond_order": 0.86, "relaxed_force_constant_N_per_m": 261, "ligand's_intrinsic_charge_e": -0.19}, {"ligand": "Me", "count": 2, "distances_Å": {"Si–C": 1.866}, "bond_order": 0.9, "relaxed_force_constant_N_per_m": 293, "ligand's_intrinsic_charge_e": -0.29}, {"ligand": "NH2", "count": 1, "distances_Å": {"Si–N": 1.728}, "bond_order": 0.89, "relaxed_force_constant_N_per_m": 375, "ligand's_intrinsic_charge_e": -0.37}], "angles_degrees": {"C–Si–C": [113], "C–Si–H": [108], "C–Si–N": [108], "H–Si–N": [114]}, "centre's_charge_e": {"intrinsic": 1.16, "Bader": 2.9}, "dipole_moment_D": 0.54, "highest_filled_level_eV": -7.14, "orbital_gap_eV": 6.93, "zero_point_energy_kJ_per_mol": 283.7, "entropy_at_298_K_J_per_mol_K": 338, "strongest_harmonic_infrared_bands_[cm⁻¹,km/mol]": [[419, 170], [924, 215], [940, 185], [1274, 70], [2136, 205]], "atoms_Å": "Si 0.000 0.000 0.000; H 0.921 1.012 0.613; C -0.887 -0.871 1.391; H -1.405 -0.151 2.029; H -1.622 -1.578 1.002; H -0.186 -1.423 2.022; C -1.168 0.914 -1.132; H -1.907 0.234 -1.560; H -0.629 1.389 -1.955; H -1.696 1.700 -0.588; N 0.816 -1.200 -0.939; H 1.388 -1.886 -0.474; H 1.240 -0.938 -1.815"}}, {"species": "CH4", "name": "methane", "formula": "CH4", "smiles": "C", "spin": "singlet"}], "run_times": ["search over shapes, conformers and spins, with the learned potential OrbMol-v2, 4 runs (4 to 14 atoms): 11 to 23 s each on 4 vCPUs (AMD EPYC).", "PBE0-D3(BJ) relaxations and vibrations, in the DFT code, 4 runs (4 to 14 atoms): 7 to 35 s each on 4 vCPUs (AMD EPYC).", "single points in four functionals, with PBE0's charges and bond orders, in the DFT code, 4 runs (4 to 14 atoms): 14 to 57 s each on 4 vCPUs (AMD EPYC).", "CCSD(T) in a triple-zeta basis, and MP2 in a quadruple-zeta one, in the DFT code, 3 runs (13 to 18 atoms): 14 to 49 s each on 16 vCPUs (AMD EPYC).", "CCSD(T) in a triple-zeta basis, and MP2 in a quadruple-zeta one, in the DFT code, 2 runs (4 to 5 atoms): 3 to 5 s each on 4 vCPUs (AMD EPYC).", "search for the saddle point, with the learned potential OrbMol-v2 (18 atoms): 288 s on 4 vCPUs (AMD EPYC).", "PBE0-D3(BJ) saddle search and vibrations, in the DFT code (18 atoms): 25 s on 8 vCPUs (AMD EPYC).", "single points in four functionals, with PBE0's charges and bond orders, in the DFT code (18 atoms): 58 s on 8 vCPUs (AMD EPYC)."]}